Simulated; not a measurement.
{"series": "Monolayers of α-In₂Se₃'s type, with Te–X–Te–In–Te from the bottom", "what_changes": "the element X", "about": "These values are gathered from the members' own records, and the series may have further members that aren't given here. A pair of members is compared in the methods that have both. The methods disagree on it if two put it in opposite orders, each by more than any stated margin, and it's otherwise too close to tell if one is within that margin. Signs are counted likewise. A percentage is null where the mean size is within the margin. Agreement between methods doesn't show that they're right.", "quantities": [{"quantity": "the size of the polarisation, in pC/m", "methods_and_checks": ["Plane-wave PAW DFT in VASP, for free-standing layers with static nuclei, each in its method's own structure. Any values in HSE06 or the RPA are instead single points on the r²SCAN+rVV10 structures. Each layer's type of structure is assumed, and it may never have been made in that form. The cell is hexagonal, with 5 atoms. In the polar form the planes are stacked as AbBcA from the bottom, so that the lower metal is fourfold and the upper one sixfold, and reversal swaps those. The polar shift is the middle anion's height over the metals' mean. A metal counts as sixfold if its second distance to that anion is under 1.38 times its first, unless both metals' are over 1.3 times and they have slid over 0.3 of the lattice constant from the stacking AbCaB. The barrier is the top of the path over the polar form, with that form's lattice held. Polarisations, energies and gaps weren't checked against measurements. r²SCAN+rVV10's polar displacements are 21% off those measured in bulk crystals."], "members": [{"member": "AlInTe₃ (Te–Al–Te–In–Te from the bottom)", "note": "In r²SCAN+rVV10, r²SCAN, PBEsol and LDA another form lies lower. Its two polarities differ, and r²SCAN+rVV10's barrier back is 95 meV. In r²SCAN+rVV10, PBEsol and LDA its energies are single points with 18×18 k-points, which is finer than in most cases. Its own record lists a doubt.", "r²SCAN+rVV10": 9.9, "r²SCAN": 9.68, "PBEsol": 8.92, "LDA": 9.07, "HSE06": 9.92}, {"member": "GaInTe₃ (Te–Ga–Te–In–Te from the bottom)", "note": "In r²SCAN+rVV10, r²SCAN, PBEsol and LDA its energies are single points with 18×18 k-points, which is finer than in most cases. In PBEsol with spin–orbit coupling a gap is under 0.15 eV, or closed. So small a gap is rough, since the k-mesh and the smearing can move it by a few hundredths of an eV or more. Its own record lists a doubt.", "r²SCAN+rVV10": 8.94, "r²SCAN": 8.72, "PBEsol": 7.96, "LDA": 8.16, "HSE06": 9.15}, {"member": "In₂Te₃", "note": "In LDA another form lies lower. HSE06's barrier is on r²SCAN's path and lattice, with both metals fourfold, since it's lower there. In PBEsol and LDA its energies are single points with 18×18 k-points, which is finer than in most cases. Its own record lists a doubt.", "r²SCAN+rVV10": 8.9, "r²SCAN": 8.75, "PBEsol": 8.0, "LDA": 8.19, "HSE06": 9.11}], "agreement": {"margin": 0.1, "all methods": {"on_each_member's_sign": {"agree": 3, "disagree": 0}, "on_each_pair's_order": {"agree": 2, "disagree": 0, "too_close_to_tell": 1}}, "r²SCAN against r²SCAN+rVV10": {"on_each_member's_sign": {"agree": 3, "disagree": 0}, "on_each_pair's_order": {"agree": 2, "disagree": 0, "too_close_to_tell": 1}, "mean_difference": -0.197, "mean_absolute_difference_as_percent_of_the_mean_size": 2.1, "mean_absolute_difference_in_changes_between_members_as_percent_of_their_mean_size": 7.0}, "PBEsol against r²SCAN+rVV10": {"on_each_member's_sign": {"agree": 3, "disagree": 0}, "on_each_pair's_order": {"agree": 2, "disagree": 0, "too_close_to_tell": 1}, "mean_difference": -0.953, "mean_absolute_difference_as_percent_of_the_mean_size": 10.3, "mean_absolute_difference_in_changes_between_members_as_percent_of_their_mean_size": 8.0}, "LDA against r²SCAN+rVV10": {"on_each_member's_sign": {"agree": 3, "disagree": 0}, "on_each_pair's_order": {"agree": 2, "disagree": 0, "too_close_to_tell": 1}, "mean_difference": -0.773, "mean_absolute_difference_as_percent_of_the_mean_size": 8.4, "mean_absolute_difference_in_changes_between_members_as_percent_of_their_mean_size": 12.0}, "HSE06 against r²SCAN+rVV10": {"on_each_member's_sign": {"agree": 3, "disagree": 0}, "on_each_pair's_order": {"agree": 2, "disagree": 0, "too_close_to_tell": 1}, "mean_difference": 0.147, "mean_absolute_difference_as_percent_of_the_mean_size": 1.6, "mean_absolute_difference_in_changes_between_members_as_percent_of_their_mean_size": 19.0}}}, {"quantity": "the barrier to uniform reversal with the lattice held, in meV per cell", "methods_and_checks": ["Plane-wave PAW DFT in VASP, for free-standing layers with static nuclei, each in its method's own structure. Any values in HSE06 or the RPA are instead single points on the r²SCAN+rVV10 structures. Each layer's type of structure is assumed, and it may never have been made in that form. The cell is hexagonal, with 5 atoms. In the polar form the planes are stacked as AbBcA from the bottom, so that the lower metal is fourfold and the upper one sixfold, and reversal swaps those. The polar shift is the middle anion's height over the metals' mean. A metal counts as sixfold if its second distance to that anion is under 1.38 times its first, unless both metals' are over 1.3 times and they have slid over 0.3 of the lattice constant from the stacking AbCaB. The barrier is the top of the path over the polar form, with that form's lattice held. Polarisations, energies and gaps weren't checked against measurements. r²SCAN+rVV10's polar displacements are 21% off those measured in bulk crystals."], "members": [{"member": "AlInTe₃ (Te–Al–Te–In–Te from the bottom)", "note": "In r²SCAN+rVV10, r²SCAN, PBEsol and LDA another form lies lower. Its two polarities differ, and r²SCAN+rVV10's barrier back is 95 meV. In r²SCAN+rVV10, PBEsol and LDA its energies are single points with 18×18 k-points, which is finer than in most cases. Its own record lists a doubt.", "r²SCAN+rVV10": 166.2, "r²SCAN": 166.33, "PBEsol": 36.07, "LDA": 36.56, "HSE06": 103.13}, {"member": "GaInTe₃ (Te–Ga–Te–In–Te from the bottom)", "note": "In r²SCAN+rVV10, r²SCAN, PBEsol and LDA its energies are single points with 18×18 k-points, which is finer than in most cases. In PBEsol with spin–orbit coupling a gap is under 0.15 eV, or closed. So small a gap is rough, since the k-mesh and the smearing can move it by a few hundredths of an eV or more. Its own record lists a doubt.", "PBEsol": 290.69}, {"member": "In₂Te₃", "note": "In LDA another form lies lower. HSE06's barrier is on r²SCAN's path and lattice, with both metals fourfold, since it's lower there. In PBEsol and LDA its energies are single points with 18×18 k-points, which is finer than in most cases. Its own record lists a doubt.", "r²SCAN+rVV10": 51.25, "r²SCAN": 83.26, "PBEsol": 46.96, "LDA": 42.59, "HSE06": 62.54}], "agreement": {"margin": 0.5, "all methods": {"on_each_member's_sign": {"agree": 2, "disagree": 0}, "on_each_pair's_order": {"agree": 0, "disagree": 1}}, "r²SCAN+rVV10 against PBEsol": {"on_each_member's_sign": {"agree": 2, "disagree": 0}, "on_each_pair's_order": {"agree": 0, "disagree": 1}, "mean_difference": 67.2, "mean_absolute_difference_as_percent_of_the_mean_size": 161.9, "mean_absolute_difference_in_changes_between_members_as_percent_of_their_mean_size": 1155.6}, "r²SCAN against PBEsol": {"on_each_member's_sign": {"agree": 2, "disagree": 0}, "on_each_pair's_order": {"agree": 0, "disagree": 1}, "mean_difference": 83.3, "mean_absolute_difference_as_percent_of_the_mean_size": 200.6, "mean_absolute_difference_in_changes_between_members_as_percent_of_their_mean_size": 862.8}, "LDA against PBEsol": {"on_each_member's_sign": {"agree": 2, "disagree": 0}, "on_each_pair's_order": {"agree": 1, "disagree": 0}, "mean_difference": -1.94, "mean_absolute_difference_as_percent_of_the_mean_size": 5.9, "mean_absolute_difference_in_changes_between_members_as_percent_of_their_mean_size": 44.6}, "HSE06 against PBEsol": {"on_each_member's_sign": {"agree": 2, "disagree": 0}, "on_each_pair's_order": {"agree": 0, "disagree": 1}, "mean_difference": 41.3, "mean_absolute_difference_as_percent_of_the_mean_size": 99.5, "mean_absolute_difference_in_changes_between_members_as_percent_of_their_mean_size": 472.7}}}, {"quantity": "the energy with sixfold metals and the middle anion centred (AbCaB) over the polar form's, on that form's lattice, in meV per cell", "methods_and_checks": ["Plane-wave PAW DFT in VASP, for free-standing layers with static nuclei, each in its method's own structure. Any values in HSE06 or the RPA are instead single points on the r²SCAN+rVV10 structures. Each layer's type of structure is assumed, and it may never have been made in that form. The cell is hexagonal, with 5 atoms. In the polar form the planes are stacked as AbBcA from the bottom, so that the lower metal is fourfold and the upper one sixfold, and reversal swaps those. The polar shift is the middle anion's height over the metals' mean. A metal counts as sixfold if its second distance to that anion is under 1.38 times its first, unless both metals' are over 1.3 times and they have slid over 0.3 of the lattice constant from the stacking AbCaB. The barrier is the top of the path over the polar form, with that form's lattice held. Polarisations, energies and gaps weren't checked against measurements. r²SCAN+rVV10's polar displacements are 21% off those measured in bulk crystals."], "members": [{"member": "AlInTe₃ (Te–Al–Te–In–Te from the bottom)", "note": "In r²SCAN+rVV10, r²SCAN, PBEsol and LDA another form lies lower. Its two polarities differ, and r²SCAN+rVV10's barrier back is 95 meV. In r²SCAN+rVV10, PBEsol and LDA its energies are single points with 18×18 k-points, which is finer than in most cases. Its own record lists a doubt.", "r²SCAN+rVV10": 329.4, "r²SCAN": 397.59, "PBEsol": 136.83, "LDA": 121.64, "HSE06": 380.31}, {"member": "GaInTe₃ (Te–Ga–Te–In–Te from the bottom)", "note": "In r²SCAN+rVV10, r²SCAN, PBEsol and LDA its energies are single points with 18×18 k-points, which is finer than in most cases. In PBEsol with spin–orbit coupling a gap is under 0.15 eV, or closed. So small a gap is rough, since the k-mesh and the smearing can move it by a few hundredths of an eV or more. Its own record lists a doubt.", "r²SCAN+rVV10": 523.51, "r²SCAN": 598.96, "PBEsol": 360.22, "LDA": 332.31, "HSE06": 614.74}, {"member": "In₂Te₃", "note": "In LDA another form lies lower. HSE06's barrier is on r²SCAN's path and lattice, with both metals fourfold, since it's lower there. In PBEsol and LDA its energies are single points with 18×18 k-points, which is finer than in most cases. Its own record lists a doubt.", "r²SCAN+rVV10": 196.04, "r²SCAN": 268.95, "PBEsol": 130.93, "LDA": 99.29, "HSE06": 316.47}], "agreement": {"margin": 0.5, "all methods": {"on_each_member's_sign": {"agree": 3, "disagree": 0}, "on_each_pair's_order": {"agree": 3, "disagree": 0}}, "r²SCAN against r²SCAN+rVV10": {"on_each_member's_sign": {"agree": 3, "disagree": 0}, "on_each_pair's_order": {"agree": 3, "disagree": 0}, "mean_difference": 72.2, "mean_absolute_difference_as_percent_of_the_mean_size": 20.6, "mean_absolute_difference_in_changes_between_members_as_percent_of_their_mean_size": 2.2}, "PBEsol against r²SCAN+rVV10": {"on_each_member's_sign": {"agree": 3, "disagree": 0}, "on_each_pair's_order": {"agree": 3, "disagree": 0}, "mean_difference": -140.0, "mean_absolute_difference_as_percent_of_the_mean_size": 40.1, "mean_absolute_difference_in_changes_between_members_as_percent_of_their_mean_size": 38.9}, "LDA against r²SCAN+rVV10": {"on_each_member's_sign": {"agree": 3, "disagree": 0}, "on_each_pair's_order": {"agree": 3, "disagree": 0}, "mean_difference": -165.0, "mean_absolute_difference_as_percent_of_the_mean_size": 47.3, "mean_absolute_difference_in_changes_between_members_as_percent_of_their_mean_size": 33.9}, "HSE06 against r²SCAN+rVV10": {"on_each_member's_sign": {"agree": 3, "disagree": 0}, "on_each_pair's_order": {"agree": 3, "disagree": 0}, "mean_difference": 87.5, "mean_absolute_difference_as_percent_of_the_mean_size": 25.0, "mean_absolute_difference_in_changes_between_members_as_percent_of_their_mean_size": 21.2}}}, {"quantity": "the polar shift, in Å", "methods_and_checks": ["Plane-wave PAW DFT in VASP, for free-standing layers with static nuclei, each in its method's own structure. Any values in HSE06 or the RPA are instead single points on the r²SCAN+rVV10 structures. Each layer's type of structure is assumed, and it may never have been made in that form. The cell is hexagonal, with 5 atoms. In the polar form the planes are stacked as AbBcA from the bottom, so that the lower metal is fourfold and the upper one sixfold, and reversal swaps those. The polar shift is the middle anion's height over the metals' mean. A metal counts as sixfold if its second distance to that anion is under 1.38 times its first, unless both metals' are over 1.3 times and they have slid over 0.3 of the lattice constant from the stacking AbCaB. The barrier is the top of the path over the polar form, with that form's lattice held. Polarisations, energies and gaps weren't checked against measurements. r²SCAN+rVV10's polar displacements are 21% off those measured in bulk crystals."], "members": [{"member": "AlInTe₃ (Te–Al–Te–In–Te from the bottom)", "note": "In r²SCAN+rVV10, r²SCAN, PBEsol and LDA another form lies lower. Its two polarities differ, and r²SCAN+rVV10's barrier back is 95 meV. In r²SCAN+rVV10, PBEsol and LDA its energies are single points with 18×18 k-points, which is finer than in most cases. Its own record lists a doubt.", "r²SCAN+rVV10": 0.339, "r²SCAN": 0.338, "PBEsol": 0.357, "LDA": 0.358}, {"member": "GaInTe₃ (Te–Ga–Te–In–Te from the bottom)", "note": "In r²SCAN+rVV10, r²SCAN, PBEsol and LDA its energies are single points with 18×18 k-points, which is finer than in most cases. In PBEsol with spin–orbit coupling a gap is under 0.15 eV, or closed. So small a gap is rough, since the k-mesh and the smearing can move it by a few hundredths of an eV or more. Its own record lists a doubt.", "r²SCAN+rVV10": 0.356, "r²SCAN": 0.358, "PBEsol": 0.374, "LDA": 0.37}, {"member": "In₂Te₃", "note": "In LDA another form lies lower. HSE06's barrier is on r²SCAN's path and lattice, with both metals fourfold, since it's lower there. In PBEsol and LDA its energies are single points with 18×18 k-points, which is finer than in most cases. Its own record lists a doubt.", "r²SCAN+rVV10": 0.46, "r²SCAN": 0.462, "PBEsol": 0.477, "LDA": 0.473}], "agreement": {"margin": 0.01, "all methods": {"on_each_member's_sign": {"agree": 3, "disagree": 0}, "on_each_pair's_order": {"agree": 3, "disagree": 0}}, "r²SCAN against r²SCAN+rVV10": {"on_each_member's_sign": {"agree": 3, "disagree": 0}, "on_each_pair's_order": {"agree": 3, "disagree": 0}, "mean_difference": 0.001, "mean_absolute_difference_as_percent_of_the_mean_size": 0.4, "mean_absolute_difference_in_changes_between_members_as_percent_of_their_mean_size": 2.5}, "PBEsol against r²SCAN+rVV10": {"on_each_member's_sign": {"agree": 3, "disagree": 0}, "on_each_pair's_order": {"agree": 3, "disagree": 0}, "mean_difference": 0.0177, "mean_absolute_difference_as_percent_of_the_mean_size": 4.6, "mean_absolute_difference_in_changes_between_members_as_percent_of_their_mean_size": 0.8}, "LDA against r²SCAN+rVV10": {"on_each_member's_sign": {"agree": 3, "disagree": 0}, "on_each_pair's_order": {"agree": 3, "disagree": 0}, "mean_difference": 0.0153, "mean_absolute_difference_as_percent_of_the_mean_size": 4.0, "mean_absolute_difference_in_changes_between_members_as_percent_of_their_mean_size": 5.0}}}, {"quantity": "the gap, in eV", "methods_and_checks": ["Plane-wave PAW DFT in VASP, for free-standing layers with static nuclei, each in its method's own structure. Any values in HSE06 or the RPA are instead single points on the r²SCAN+rVV10 structures. Each layer's type of structure is assumed, and it may never have been made in that form. The cell is hexagonal, with 5 atoms. In the polar form the planes are stacked as AbBcA from the bottom, so that the lower metal is fourfold and the upper one sixfold, and reversal swaps those. The polar shift is the middle anion's height over the metals' mean. A metal counts as sixfold if its second distance to that anion is under 1.38 times its first, unless both metals' are over 1.3 times and they have slid over 0.3 of the lattice constant from the stacking AbCaB. The barrier is the top of the path over the polar form, with that form's lattice held. Polarisations, energies and gaps weren't checked against measurements. r²SCAN+rVV10's polar displacements are 21% off those measured in bulk crystals."], "members": [{"member": "AlInTe₃ (Te–Al–Te–In–Te from the bottom)", "note": "In r²SCAN+rVV10, r²SCAN, PBEsol and LDA another form lies lower. Its two polarities differ, and r²SCAN+rVV10's barrier back is 95 meV. In r²SCAN+rVV10, PBEsol and LDA its energies are single points with 18×18 k-points, which is finer than in most cases. Its own record lists a doubt.", "r²SCAN+rVV10": 0.887, "r²SCAN": 0.93, "PBEsol": 0.585, "PBEsol with spin–orbit coupling": 0.388, "LDA": 0.527, "HSE06": 1.198}, {"member": "GaInTe₃ (Te–Ga–Te–In–Te from the bottom)", "note": "In r²SCAN+rVV10, r²SCAN, PBEsol and LDA its energies are single points with 18×18 k-points, which is finer than in most cases. In PBEsol with spin–orbit coupling a gap is under 0.15 eV, or closed. So small a gap is rough, since the k-mesh and the smearing can move it by a few hundredths of an eV or more. Its own record lists a doubt.", "r²SCAN+rVV10": 0.487, "r²SCAN": 0.464, "PBEsol": 0.186, "PBEsol with spin–orbit coupling": 0.055, "LDA": 0.16, "HSE06": 0.789}, {"member": "In₂Te₃", "note": "In LDA another form lies lower. HSE06's barrier is on r²SCAN's path and lattice, with both metals fourfold, since it's lower there. In PBEsol and LDA its energies are single points with 18×18 k-points, which is finer than in most cases. Its own record lists a doubt.", "r²SCAN+rVV10": 1.011, "r²SCAN": 1.003, "PBEsol": 0.678, "PBEsol with spin–orbit coupling": 0.589, "LDA": 0.658, "HSE06": 1.291}], "agreement": {"margin": 0.02, "all methods": {"on_each_member's_sign": {"agree": 3, "disagree": 0}, "on_each_pair's_order": {"agree": 3, "disagree": 0}}, "r²SCAN against r²SCAN+rVV10": {"on_each_member's_sign": {"agree": 3, "disagree": 0}, "on_each_pair's_order": {"agree": 3, "disagree": 0}, "mean_difference": 0.004, "mean_absolute_difference_as_percent_of_the_mean_size": 3.1, "mean_absolute_difference_in_changes_between_members_as_percent_of_their_mean_size": 12.6}, "PBEsol against r²SCAN+rVV10": {"on_each_member's_sign": {"agree": 3, "disagree": 0}, "on_each_pair's_order": {"agree": 3, "disagree": 0}, "mean_difference": -0.312, "mean_absolute_difference_as_percent_of_the_mean_size": 39.2, "mean_absolute_difference_in_changes_between_members_as_percent_of_their_mean_size": 6.1}, "PBEsol with spin–orbit coupling against r²SCAN+rVV10": {"on_each_member's_sign": {"agree": 3, "disagree": 0}, "on_each_pair's_order": {"agree": 3, "disagree": 0}, "mean_difference": -0.451, "mean_absolute_difference_as_percent_of_the_mean_size": 56.7, "mean_absolute_difference_in_changes_between_members_as_percent_of_their_mean_size": 14.7}, "LDA against r²SCAN+rVV10": {"on_each_member's_sign": {"agree": 3, "disagree": 0}, "on_each_pair's_order": {"agree": 3, "disagree": 0}, "mean_difference": -0.347, "mean_absolute_difference_as_percent_of_the_mean_size": 43.6, "mean_absolute_difference_in_changes_between_members_as_percent_of_their_mean_size": 6.3}, "HSE06 against r²SCAN+rVV10": {"on_each_member's_sign": {"agree": 3, "disagree": 0}, "on_each_pair's_order": {"agree": 3, "disagree": 0}, "mean_difference": 0.298, "mean_absolute_difference_as_percent_of_the_mean_size": 37.4, "mean_absolute_difference_in_changes_between_members_as_percent_of_their_mean_size": 5.9}}}]}